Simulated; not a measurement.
{"formula": "LiAlO2", "space_group": "P4_12_12", "property": "refractive index and optical absorption", "method": {"name": "r²SCAN by independent particles, moved to HSE06's gap, without excitons, local fields, phonons or spin–orbit coupling", "program": "dft", "known_error": "In our tests on 54 crystals with direct gaps over 1.2 eV, it missed the refractive index measured below the gap by 3% on average, while Abbe numbers were about a quarter too high, and absorption near the edge was often only half the measured."}, "notes": ["The onsets share the error of HSE06's gap. In our tests on 19 crystals other than halides to which it gave over 6 eV, HSE06 missed the measured gap, mostly an edge of absorption, by 0.65 eV on average, and was usually too narrow.", "The remaining notes are on the crystal's structure and ground state.", "A real form can lie above another if it is made at high pressure or temperature. DFT can also misrank two forms, as r²SCAN puts rutile above anatase, and hcp Co above bcc.", "The gap in r²SCAN is typically 20 to 30% too narrow, by our tests."], "values": {"refractive_index_at_long_wavelengths": 1.58, "electronic_permittivity": 2.5, "refractive_index_at_589_nm": 1.59, "refractive_index_at_589_nm_by_polarisation": {"across c": 1.6, "along c": 1.59}, "birefringence_at_long_wavelengths": 0.009, "birefringence_at_589_nm": 0.01, "abbe_number": 67, "onset_of_direct_absorption_at_1_per_μm_eV": 7.14, "onset_above_band_gap_eV": 0.59, "onset_of_direct_absorption_at_10_per_μm_eV": 7.55, "direct_absorption_at_589_nm_per_μm": 0, "efficiency_of_an_ideal_solar_cell_0.5_μm_thick_by_direct_absorption_percent": 0.0}, "measured": ["Measured: refractive index 1.6197 (γ, single crystal, at 633 nm, in the basal plane).", "Measured: refractive index 1.6014 (γ, single crystal, at 633 nm, along c)."], "structure": {"cell": {"a": 5.161, "c": 6.244}, "sites": [["Li", "4a", 0.1864, 0.1864, 0], ["Al", "4a", 0.8245, 0.8245, 0], ["O", "8b", 0.1646, 0.792, 0.9786]], "relaxed_in": "r²SCAN", "starting_structure": "a measured one from the Crystallography Open Database"}, "ground_state": {"method": "r²SCAN", "program": "dft", "energy_above_hull_meV_per_atom": 11, "magnetic_order": "none"}, "notes_on_the_results": {"notes": ["Every transition is moved up by 1.05 eV, which makes the least direct gap 6.55 eV, as in HSE06. That is also its band gap.", "The transition across r²SCAN's least direct gap, at Γ, is forbidden or nearly so: its Kane energy 2|p|²/m is under 0.01 eV. The first transition at that point whose mean Kane energy is 1 eV or more lies 0.58 eV higher.", "Direct absorption that is under 1 per μm, but can still matter in a thick piece, begins at the least direct gap of 6.55 eV.", "Some polarisation reaches 1 per μm at 7.13 eV, and at 7.32 eV all of them do, a spread of 0.20 eV. By axis, it is first reached at 7.13 eV across c and 7.32 eV along c.", "Up to 14 eV, the mean ε₂, smoothed by 0.1 eV, has peaks of 2.8 at 10.8 eV and 2.7 at 12.5 eV.", "The remaining notes are on the crystal's structure and ground state.", "The crystal lies 11 meV per atom above another structure of this formula, a measured one (COD 9009880) in space group R-3m."]}, "run_times": {"this_property": ["HSE06 single point (16 atoms, 32 k-points): 13 s on 16 vCPUs (AMD EPYC).", "r²SCAN single point with independent-particle optics (16 atoms, 96 k-points, 48-point k-mesh for the optics, 77 bands, k·p interpolation between the k-points): 26 s on 4 vCPUs (AMD EPYC).", "r²SCAN single point with independent-particle optics (16 atoms, 96 k-points, 1 k-point for the optics, 28 empty bands): 8 s on 4 vCPUs (AMD EPYC).", "Together these used 5.7 vCPU-minutes."]}}